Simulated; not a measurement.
{"material": "amorphous Hf₅₂Zr₃₇Al₁₁ oxide", "family": "amorphous high-κ oxides", "design": {"base": "Hf", "second": "Al", "second_percent": 11, "third": "Zr", "third_percent": 37, "fourth": null, "fourth_percent": 0, "nitrogen": 0}, "nominal_atomic_percent": {"Al": 3.74, "Hf": 17.66, "O": 66.04, "Zr": 12.56}, "method": "The learned potential PET-MAD-S 1.6 cooled 6 melts of about 102 atoms (starting temperature 4400 K) at 96 to 98 K/ps, with its pressure corrected to DFT's, to 45% of their starting temperature, and then to 300 K in a few ps. r²SCAN+rVV10 then relaxed each glass's atoms and volume at 0 K. Springs kept the hot anions from pairing. So fast a quench leaves more disorder than a real glass has, and the composition may really crystallise or unmix. VASP then calculated the cells in r²SCAN+rVV10 at one k-point, without spin. A cell counts as relaxed if no force is over 0.15 eV/Å. A learned potential proposes how the ions follow a strain or a field, and directions in which it slides are pinned. That can leave one cell's modulus a fifth too high. The moduli are Voigt's averages, an upper bound. Neighbours are counted within 1.32 times the cation's usual distance to its three nearest anions, and their means are over the cations. The mean bond length averages each kind of bond's median. The formation energy is from the elements' crystals and molecules, whose runs had their own cutoff and k-meshes, with no correction. The electrons' responses are plain r²SCAN's. The spectrum is of independent electrons on a finer mesh, with the empty bands raised by HSE06's shift. Tauc's line is fitted where α is 30,000 to 200,000 per cm, and no gap is given where it ends well below the cells' lowest transitions. The index is at 633 nm, from ε∞ in a finite field, with that spectrum's dispersion.", "check_against_measurements": {"summary": "Against measurements on dense films and bulk glasses of oxides and oxynitrides, this method's mean error, and its root-mean-square error in a change, were: density 1% low and 5% (45 cases); Young's modulus 18% low and 21% (29 cases); index 1% high and 3% (34 cases); dielectric constant κ 3% low and 37% (76 cases); Tauc gap 13% low and 23% (31 cases, and 1 with no value). Over amorphous materials of all sorts, they were 1% high and 2% for 50 bond lengths, and 1% high and 13% for 53 coordination numbers. No formation energy or thermal conductivity was compared.", "properties": {"density": {"bar": "met", "least_change_taken_as_resolved": "12%"}, "Young's modulus": {"bar": "missed, with an error in a change of 21% (23% among films), against a bar of 11% and 64% for predicting no change", "least_change_taken_as_resolved": "26%"}, "refractive index": {"bar": "missed, with an error in a change of 4.1% among films, against a bar of 3.5% and 19% for predicting no change", "least_change_taken_as_resolved": "7%"}, "dielectric constant κ": {"bar": "missed, with an error in a change of 37% (45% among films), against a bar of 15% and 90% for predicting no change", "least_change_taken_as_resolved": "57%"}, "Tauc gap": {"bar": "missed, with an error in a change of 23%, against a bar of 9% and 39% for predicting no change", "least_change_taken_as_resolved": "26%"}, "mean bond length": {"bar": "missed, with an error in a change of 2.7% among films, against a bar of 2% and 22% for predicting no change", "least_change_taken_as_resolved": "4%"}, "mean coordination number": {"bar": "missed, with an error in a change of 13% (15% among films), against a bar of 10% and 69% for predicting no change", "least_change_taken_as_resolved": "17%"}}}, "known_limit": "In the comparison with measurements, five of nine films with much La or Zr had a calculated κ of 1.6 to 1.8 times the measured one, though two of LaLuO₃ had a third too little. So a rise in κ that comes from adding either may not be real.", "density_g_per_cm3": {"mean": 7.499, "standard_error": 0.052, "cells": 6}, "youngs_modulus_gpa": {"mean": 137.65, "standard_error": 7.896, "cells": 5}, "refractive_index": {"mean": 2.104, "standard_error": 0.007, "cells": 4}, "static_dielectric_constant": {"mean": 21.453, "standard_error": 0.855, "cells": 4}, "tauc_gap_ev": {"mean": 5.285, "standard_error": 0.089, "cells": 4}, "mean_coordination": {"mean": 6.292, "standard_error": 0.047, "cells": 6}, "mean_bond_length_angstrom": {"mean": 2.093, "standard_error": 0.002, "cells": 6}, "formation_energy_ev_per_atom": {"mean": -3.646, "standard_error": 0.006, "cells": 6}, "reuss_lower_bound_on_youngs_modulus_gpa": 109.308, "neighbours": {"Al": {"O": {"number": 4.917, "median_distance_angstrom": 1.841}}, "Hf": {"O": {"number": 6.417, "median_distance_angstrom": 2.107}}, "O": {"Al": {"number": 0.291, "median_distance_angstrom": 1.841}, "Hf": {"number": 1.707, "median_distance_angstrom": 2.107}, "Zr": {"number": 1.241, "median_distance_angstrom": 2.133}}, "Zr": {"O": {"number": 6.545, "median_distance_angstrom": 2.133}}}, "spectrum": {"note": "Near and below the gap it includes the defect states that so fast a quench leaves.", "photon_energy_ev": [4.3, 4.8, 5.3, 5.8, 6.3, 6.8, 7.3, 7.8, 8.3], "epsilon_2": [0.0, 0.001, 0.052, 0.401, 1.408, 2.88, 4.185, 5.03, 5.512]}, "notes_on_the_results": {"remarks": ["Cell 6 gave no elastic constants. They came out unstable, which this method's noise can cause.", "HSE06's highest filled and lowest empty levels at Γ, which may be a defect's, lie 4.83, 5.39, 5.20, 4.98 eV apart in the cells. It puts the six levels on each side of the gap 1.14 eV further apart, on average, than r²SCAN does.", "Tauc's line is fitted to the cells' mean r²SCAN spectrum of independent electrons, raised by that much, where α is 30,000 to 200,000 cm⁻¹. α first reaches 10,000 cm⁻¹ at 5.45 eV and 100,000 cm⁻¹ at 6.10 eV.", "The cells' own indices are 2.113, 2.084, 2.117, 2.105, and those cells' mean density is 7.473 g/cm³."]}, "run_times": ["melt and quench on the learned potential PET-MAD-S 1.6 (with VASP's single points, to correct its pressure), 6 runs (100 to 103 atoms): 7,286 to 9,114 s each on 4 vCPUs (AMD EPYC).", "r²SCAN+rVV10 relaxation in VASP, 6 runs (100 to 103 atoms): 406 to 693 s each on 16 vCPUs (AMD EPYC).", "r²SCAN response to a field in VASP, 4 runs (100 to 103 atoms): 987 to 2,273 s each on 16 vCPUs (AMD EPYC, Intel Xeon).", "r²SCAN+rVV10 force constants in VASP, 4 runs (100 to 103 atoms): 568 to 827 s each on 16 vCPUs (AMD EPYC, Intel Xeon).", "r²SCAN+rVV10 elastic constants in VASP, 5 runs (100 to 103 atoms): 753 to 1,236 s each on 16 vCPUs (AMD EPYC, Intel Xeon).", "HSE06 levels in VASP, 4 runs (100 to 103 atoms): 197 to 334 s each on 16 vCPUs (AMD EPYC, Intel Xeon).", "r²SCAN optical spectrum in VASP, 4 runs (100 to 103 atoms): 607 to 1,048 s each on 16 vCPUs (AMD EPYC).", "r²SCAN+rVV10 elastic constants in VASP, with no result: 1,311 s on 16 vCPUs (AMD EPYC)."]}